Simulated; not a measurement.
{"formula": "Hg3Se2Br2", "space_group": "C2/m", "property": "relaxed structure and ground state", "method": {"name": "BLYP", "program": "dft", "in_general": "The crystal is relaxed with density functional theory in a plane-wave PAW code, using BLYP, a GGA functional, with spin. DFT starts from a learned potential's guess (PET-MAD or PET-OMat) where that lies near the starting structure, and from the starting structure too where the guess goes far. A few collinear magnetic orders are tried wherever a moment survives, and the relaxation keeps the starting symmetry unless such an order lowers it. All this is at 0 K, for perfectly ordered crystals, without zero-point energy, spin–orbit coupling, a Hubbard U or long-range dispersion forces."}, "structure": {"cell": {"a": 20.558, "b": 10.038, "c": 9.904, "beta": 90.56}, "sites": [["Hg", "4e", 0.25, 0.25, 0], ["Hg", "4g", 0, 0.2182, 0], ["Hg", "4i", 0.2078, 0, 0.292], ["Hg", "4i", 0.4616, 0, 0.744], ["Hg", "8j", 0.1239, 0.2685, 0.7083], ["Se", "8j", 0.0003, 0.2445, 0.2593], ["Se", "8j", 0.2513, 0.2511, 0.2585], ["Br", "4i", 0.1251, 0, 0.5082], ["Br", "4i", 0.1223, 0, 1.0338], ["Br", "4i", 0.3771, 0, 0.501], ["Br", "4i", 0.3736, 0, -0.0315]], "relaxed_in": "BLYP", "starting_structure": "a measured one from the Crystallography Open Database", "before_relaxation": {"space_group": "C2/m", "cell": {"a": 17.529, "b": 9.408, "c": 9.775, "beta": 90.49}, "sites": [["Hg", "4e", 0.25, 0.25, 0], ["Hg", "4g", 0, 0.2354, 0], ["Hg", "4i", 0.227, 0, 0.2855], ["Hg", "4i", 0.4751, 0, 0.7295], ["Hg", "8j", 0.124, 0.2236, 0.7012], ["Se", "8j", 0.0182, 0.2355, 0.2549], ["Se", "8j", 0.2347, 0.264, 0.254], ["Br", "4i", 0.1176, 0, 0.51], ["Br", "4i", 0.1259, 0, 0.9776], ["Br", "4i", 0.3757, 0, 0.4783], ["Br", "4i", 0.3769, 0, 0.025]]}}, "values": {"volume_Å3_per_atom": 36.49, "density_g_per_cm3": 5.98, "formation_energy_eV_per_atom": -0.239, "band_gap_eV": 1.41, "least_direct_gap_eV": 1.44, "magnetic_order": "none"}, "measured": ["The calculation began from the structure of COD 1532891 (Journal of Alloys and Compounds 365, 121, 2004)."], "notes_on_the_results": {"notes": ["Relaxed Hg₃Se₂Br₂: space group C2/m, 28 atoms in the primitive cell, 36.49 Å³ per atom, 5.98 g/cm³", "Neighbours: Hg1 has 2 Se at 2.56 Å (180° apart) and 4 Br (2 at 3.59 and 2 at 3.65 Å). Hg2 and Hg5 have 2 Se at 2.58 to 2.59 Å (163 to 168° apart) and 2 Br at 3.11 to 3.35 Å [HgSe₂Br₂, with angles of 88 to 168°; more Br from 3.85 Å]. Hg3 has 2 Se at 2.70 Å and 2 Br at 2.75 and 3.09 Å [HgSe₂Br₂, with angles of 95, 107, 108 and 138°]. Hg4 has 2 Se at 2.68 Å and 2 Br at 2.88 and 2.95 Å [HgSe₂Br₂, with angles of 99, 101, 105 and 146°]. Se1 and Se2 have 3 Hg at 2.56 to 2.70 Å. Br1 has 3 Hg (1 at 2.75 and 2 at 3.34 Å). Br2 has 5 Hg (1 at 3.09, 2 at 3.35 and 2 at 3.65 Å). Br3 has 3 Hg (1 at 2.95 and 2 at 3.11 Å). Br4 has 1 Hg at 2.88 Å. The shortest Hg–Hg distance is 3.87 Å.", "DFT ends in this structure from a learned potential's guess, which lay near the starting structure.", "Formation energy: −0.239 eV per atom, from solid Hg (space group R-3m), trigonal Se (space group P3_121) and solid Br₂ (space group Cmce).", "Magnetism: no moments survive from a start with parallel spins.", "Band gap (BLYP): 1.41 eV, indirect, from the zone-boundary point k = (1, 0, 0) to Γ. The least direct gap is 1.44 eV, at Γ. Here k is in the reciprocal axes of the conventional cell."]}, "run_times": {"this_calculation": ["BLYP single point (28 atoms, 18 k-points, spin-polarised): 24 s on 16 vCPUs (Intel Xeon).", "BLYP relaxation, 3 runs (28 atoms): from 8 s (15 k-points, 2 steps) to 67 s (18 k-points, 13 steps) on 16 vCPUs, summing to 1.7 min.", "BLYP single point with band energies, 2 runs (28 atoms, 15 k-points): 19 s (bands at 34 k-points) and 20 s (bands at 18 k-points) on 16 vCPUs.", "Together these used 44 vCPU-minutes."]}}